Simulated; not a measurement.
{"formula": "NaMgHgF5", "space_group": "C2/c", "property": "band gap", "method": {"name": "HSE06, without phonons or spin–orbit coupling, but for the values that name the coupling", "program": "dft"}, "notes": ["The change that spin–orbit coupling makes to the gap is from HSE06 made self-consistent with it.", "Coordinates of k are in the reciprocal axes of the conventional cell."], "caution": "The crystal's structure or ground state is in some doubt; see the notes after the results.", "structure": {"cell": {"a": 8.102, "b": 9.436, "c": 7.766, "beta": 128.67}, "sites": [["Na", "4e", 0, 0.3432, 0.25], ["Mg", "4a", 0, 0, 0], ["Hg", "4e", 0, 0.7116, 0.25], ["F", "4e", 0, 0.9584, 0.25], ["F", "8f", 0.0503, 0.208, 0.511], ["F", "8f", 0.1936, 0.4708, 0.7915]], "relaxed_in": "r²SCAN", "starting_structure": "a calculated one from the Alexandria database"}, "values": {"band_gap_eV": 4.52, "gap_type": "indirect", "valence_top_at": "zone-boundary point k = (0.5, 0.5, 0)", "conduction_bottom_at": "Γ", "least_direct_gap_eV": 4.58, "least_direct_gap_at": "Γ", "band_gap_with_spin_orbit_eV": 4.39, "gap_type_with_spin_orbit": "indirect, but nearly direct", "least_direct_gap_with_spin_orbit_eV": 4.41}, "ground_state": {"method": "r²SCAN", "program": "dft", "energy_above_hull_meV_per_atom": 88, "band_gap_eV": 3.17, "band_gap_with_spin_orbit_eV": 3.03, "magnetic_order": "none"}, "notes_on_the_results": {"notes": ["The remaining notes are on the crystal's structure and ground state.", "The crystal's relaxation moved far from the starting structure."], "on_the_method": {"known_error": "In our tests on ten ionic halides to which it gave 4 to 6 eV, HSE06 was 1.1 to 2.6 eV narrower than the measured band gap."}}, "run_times": {"this_property": ["HSE06 single point with band energies, 2 runs (16 atoms): 17 s (16 k-points, bands at 1 k-point) and 24 s (3×3×3 k-mesh, bands at 5 k-points) on 16 vCPUs (Intel Xeon).", "HSE06+SOC single point with band energies (16 atoms, 16 k-points, bands at 1 k-point): 2.3 min on 16 vCPUs (Intel Xeon).", "Together these used 47 vCPU-minutes."]}}